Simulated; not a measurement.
{"formula": "Ti2Se3", "space_group": "C2/m", "property": "electric field gradients and quadrupole couplings", "method": {"name": "r²SCAN", "program": "dft", "known_error": "In our tests on 74 crystals, none a known magnet or with a U, 83 quadrupole couplings lay typically 10% from the measured ones, but small ones can be far off, and in four salts with nearly degenerate d orbitals Fe's Mössbauer splittings were mostly 1.6 to 3 times too large."}, "notes": ["The gradients are for atoms at rest. Vzz is the tensor's principal value of largest size. A coupling is the size of eQVzz/h, for the isotope's tabulated quadrupole moment Q (Stone, IAEA, INDC(NDS)-0833, 2021). A site's number counts its element's sites in the structure's order.", "The remaining notes are on the crystal's structure and ground state.", "Without a U, r²SCAN can turn an insulating sulfide or selenide with moments into a metal, as r²SCAN did GaV₄S₈ in our tests, though most such metals had no gap in HSE06 either.", "r²SCAN can give a metal moments that are too large, or that the real one lacks, and can choose the wrong order."], "caution": "Some of these results are doubtful; see the notes after them.", "values": {"sites": {"Ti1": {"Vzz_1e21_V_per_m2": 3.56, "asymmetry": 0.24, "Vzz_axis": "towards a neighbouring Se", "isotope": "49Ti", "quadrupole_coupling_size_MHz": 21.3, "highest_NQR_line_MHz": 4.53}, "Ti2": {"Vzz_1e21_V_per_m2": 1.61, "asymmetry": 1.0, "isotope": "49Ti", "quadrupole_coupling_size_MHz": 9.63, "highest_NQR_line_MHz": 1.84}, "Ti3": {"Vzz_1e21_V_per_m2": 2.06, "asymmetry": 0.84, "Vzz_axis": "at 75° to its shortest bond (to Se)", "isotope": "49Ti", "quadrupole_coupling_size_MHz": 12.3, "highest_NQR_line_MHz": 2.44}, "Se1": {"Vzz_1e21_V_per_m2": -1.53, "asymmetry": 0.53}, "Se2": {"Vzz_1e21_V_per_m2": 1.48, "asymmetry": 0.35}}}, "structure": {"cell": {"a": 6.271, "b": 10.864, "c": 6.389, "beta": 108.52}, "sites": [["Ti", "2a", 0, 0, 0], ["Ti", "2d", 0, 0.5, 0.5], ["Ti", "4g", 0, 0.3235, 0], ["Se", "4i", 0.2557, 0, 0.758], ["Se", "8j", 0.2491, 0.1676, 0.257]], "relaxed_in": "r²SCAN", "starting_structure": "a calculated one from the Open Quantum Materials Database"}, "ground_state": {"method": "r²SCAN", "program": "dft", "energy_above_hull_meV_per_atom": 35, "magnetic_order": "antiferromagnetic", "kind_of_order_is_decided_in_this_method": false}, "notes_on_the_results": {"notes": ["At Ti2, a coarser mesh of k-points changes the gradient by 10%.", "At Se1 and Se2, a coarser mesh of k-points may change the gradient by up to a quarter, or by 0.04 × 10²¹ V/m² where it is small.", "The gradients are those of the magnetic state, whose order, uneven filling of the orbitals or slight distortion can give a site a gradient or an asymmetry that the structure's symmetry forbids. Where it makes a site's atoms differ, the largest is given. Vzz runs from −1.21 to +1.48 at Se2. An NQR line leaves out the hyperfine field of that order, which would split it.", "Where the asymmetry is near 1, Vzz's sign and axis say little.", "The remaining notes are on the crystal's structure and ground state.", "The crystal lies 35 meV per atom above another structure of this formula, one from OQMD in space group P2_1/m.", "The magnetic order is undecided, since the lowest states are too close to rank with confidence.", "In its magnetic order, a distortion strains the crystal by up to 0.5% and shifts atoms by up to 0.08 Å, which is averaged out in the structure that is given."]}, "run_times": {"this_property": ["r²SCAN single point with electric field gradients, 2 runs (20 atoms, spin-polarised): 2.6 min (240 k-points) and 17 min (486 k-points) on 16 vCPUs (AMD EPYC)."]}}